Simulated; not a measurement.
{"formula": "LiSrTa2O6F", "space_group": "Imma", "property": "electric field gradients and quadrupole couplings", "method": {"name": "r²SCAN", "program": "dft", "known_error": "In our tests on 74 crystals, 83 quadrupole couplings of various elements lay typically 10% from the measured ones, and within 25% four times in five, though small ones can be far off."}, "notes": ["The gradients are for atoms at rest. Vzz is the tensor's principal value of largest size. A coupling is the size of eQVzz/h, for the isotope's tabulated quadrupole moment Q (Stone, IAEA, INDC(NDS)-0833, 2021). A site's number counts its element's sites in the structure's order.", "Spin–orbit coupling is left out, which can move the gradients at and beside Ta. In our tests it moved some heavy elements' by next to nothing, and Bi's in Bi₂Se₃ by over half.", "The remaining notes are on the crystal's structure and ground state.", "In a wide-gap oxide of Ti, V, Nb, Ta, Mo or W, the gap in r²SCAN is typically 0 to 15% below the measured edge of absorption, by our tests."], "caution": "Some of these results are doubtful; see the notes after them.", "structure": {"cell": {"a": 7.352, "b": 7.449, "c": 10.438}, "sites": [["Li", "4c", 0.25, 0.25, 0.25], ["Sr", "4a", 0, 0, 0], ["Ta", "4b", 0, 0, 0.5], ["Ta", "4d", 0.25, 0.25, 0.75], ["O", "4e", 0, 0.25, 0.4384], ["O", "4e", 0, 0.25, 0.8212], ["O", "16j", 0.1941, 0.0603, 0.6244], ["F", "4e", 0, 0.25, 0.1502]], "relaxed_in": "r²SCAN", "starting_structure": "a calculated one from the Materials Project"}, "values": {"sites": {"Li": {"Vzz_1e21_V_per_m2": -0.166, "asymmetry": 0.01, "Vzz_axis": "towards a neighbouring F", "isotope": "7Li", "quadrupole_coupling_size_MHz": 0.16, "highest_NQR_line_MHz": 0.08}, "Sr": {"Vzz_1e21_V_per_m2": -3.15, "asymmetry": 0.94, "isotope": "87Sr", "quadrupole_coupling_size_MHz": 23.2, "highest_NQR_line_MHz": 3.58}, "Ta1": {"Vzz_1e21_V_per_m2": 7.55, "asymmetry": 0.97, "isotope": "181Ta", "quadrupole_coupling_size_MHz": 579, "highest_NQR_line_MHz": 111}, "Ta2": {"Vzz_1e21_V_per_m2": 12.9, "asymmetry": 0.03, "isotope": "181Ta", "quadrupole_coupling_size_MHz": 991, "highest_NQR_line_MHz": 212}, "O1": {"Vzz_1e21_V_per_m2": 0.83, "asymmetry": 0.28, "isotope": "17O", "quadrupole_coupling_size_MHz": 0.516, "highest_NQR_line_MHz": 0.152}, "O2": {"Vzz_1e21_V_per_m2": -1.17, "asymmetry": 0.46, "isotope": "17O", "quadrupole_coupling_size_MHz": 0.724, "highest_NQR_line_MHz": 0.209}, "O3": {"Vzz_1e21_V_per_m2": -1.09, "asymmetry": 0.61, "isotope": "17O", "quadrupole_coupling_size_MHz": 0.673, "highest_NQR_line_MHz": 0.19}, "F": {"Vzz_1e21_V_per_m2": 1.93, "asymmetry": 0.63}}}, "ground_state": {"method": "r²SCAN", "program": "dft", "energy_above_hull_meV_per_atom": 30, "magnetic_order": "none"}, "notes_on_the_results": {"notes": ["Among the atoms of Li, Vzz lies along 2 different directions.", "Where the asymmetry is near 1, Vzz's sign and axis say little."]}, "run_times": {"this_property": ["r²SCAN single point with electric field gradients (22 atoms, 5×5×5 k-mesh): 16 s on 4 vCPUs (AMD EPYC)."]}}